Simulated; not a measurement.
{"formula": "NaCo2(SeO4)2(OH)·H2O", "space_group": "Cm", "property": "effective masses", "method": {"name": "r²SCAN+U without spin–orbit coupling or phonons, as the bare bands' conductivity masses, averaged over each edge's carriers at 300 K", "program": "The DFT code and BoltzTraP2 26.3.1"}, "notes": ["A carrier's mass is the harmonic mean over directions.", "The distance to the next band is the least at one k-point, among the states within 0.1 eV of the edge.", "The moments are held in their order, which a real crystal may have lost at 300 K. Another order, even of nearly the same energy, can halve or double a heavy mass.", "These masses can depend strongly on the U, and with the same U two codes differed by a quarter in one of our tests. Real carriers in such a crystal may hop as small polarons, which are left out.", "The remaining notes are on the crystal's structure and ground state.", "In our tests on oxides, the gap in r²SCAN with a U missed measured ones by 0.5 eV on average, and was about as often too wide as too narrow.", "r²SCAN+U can choose the wrong magnetic order, or give one to a crystal that really has none."], "caution": "Some of these results are doubtful; see the notes after them.", "values": {"electron_mass_mₑ": 0.56, "electron_masses_by_direction_mₑ": {"at 17° from a": 0.55, "across that direction": 0.57}, "electron_density_of_states_mass_mₑ": 0.55, "effective_density_of_conduction_states_at_300_K_per_cm3": 1e+19, "distance_to_the_next_conduction_band_of_its_spin_eV": 0.44, "hole_mass_mₑ": 4.7, "hole_masses_by_direction_mₑ": {"along b": 2.7, "at 6° from the normal to the bc plane": 4.8, "at 6° from c": 17}, "hole_density_of_states_mass_mₑ": 4.5, "effective_density_of_valence_states_at_300_K_per_cm3": 2.4e+20, "distance_to_the_next_valence_band_of_its_spin_eV": 0.0}, "structure": {"cell": {"a": 8.902, "b": 6.393, "c": 7.54, "beta": 114.96}, "sites": [["Na", "2a", -0.0005, 0, -0.0016], ["Co", "4b", 0.2475, 0.2471, 0.5017], ["H", "2a", 0.1824, 0, 0.7195], ["H", "2a", 0.8096, 0, 0.2727], ["H", "2a", 0.9807, 0, 0.4855], ["Se", "2a", 0.4112, 0, 0.2041], ["Se", "2a", 0.5885, 0, 0.7957], ["O", "2a", 0.149, 0, 0.5788], ["O", "2a", 0.2651, 0, 0.9845], ["O", "2a", 0.3178, 0, 0.3568], ["O", "2a", 0.6852, 0, 0.6461], ["O", "2a", 0.734, 0, 0.0163], ["O", "2a", 0.8462, 0, 0.4149], ["O", "4b", 0.028, 0.2877, 0.2472], ["O", "4b", 0.4725, 0.2127, 0.7512]], "relaxed_in": "r²SCAN+U (U = 2.3 eV on Co)", "starting_structure": "a calculated one from the Materials Project"}, "ground_state": {"method": "r²SCAN+U", "program": "dft", "energy_above_hull_meV_per_atom": 0, "magnetic_order": "antiferromagnetic"}, "notes_on_the_results": {"notes": ["The magnetic cell is twice as large as the crystal's primitive cell. That folds the bands, so the next band can be the same one, brought from another wavevector."], "on_the_method": {"known_error": "We have no test on magnets or on bands as narrow as its holes', whose masses depend strongly on the functional and the U, and whose real carriers often hop as small polarons."}}, "run_times": {"this_property": ["r²SCAN+U single point with band energies, 5 runs (36 atoms, 120 k-points, spin-polarised): from 34 s (bands at 50 k-points) to 7.0 min (bands at 320 k-points) on 16 vCPUs, summing to 21 min.", "BoltzTraP2, band interpolation and Boltzmann transport (36 atoms, 10 bands, 376 irreducible k-points): 5 s on 4 vCPUs (Intel Xeon).", "Together these used 5.6 vCPU-hours."]}}